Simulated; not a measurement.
{"formula": "Rh3Bi2S2", "space_group": "C2/m", "property": "pair of antisites", "of": {"defect": "Bi and Rh on each other's sites", "ends_as": "another defect, in which an exchanged atom lies far from the site that it was given", "charge": 0}, "method": {"name": "r²SCAN supercell, relaxed in a fixed cell", "program": "dft", "known_error": "It wasn't checked against measurement; in our tests larger cells changed it by up to 0.52 eV, and may change it by more where the two atoms aren't neighbours or leave their sites."}, "notes": ["Two nearby atoms of unlike elements, from among Bi and Rh, were exchanged in a supercell of 56 atoms that repeats every 11.4 Å, and all atoms were relaxed in the fixed cell.", "An element's sites are numbered in the order in which the structure lists them.", "The values leave out spin–orbit coupling."], "caution": "Some of these results are doubtful; see the notes after them.", "values": {"energy_to_exchange_two_nearby_atoms_eV": 2.91}, "structure": {"cell": {"a": 11.357, "b": 8.442, "c": 7.993, "beta": 132.8}, "sites": [["Rh", "4e", 0.25, 0.25, 0], ["Rh", "4g", 0, 0.2275, 0], ["Rh", "4i", 0.2336, 0, 0.7469], ["Bi", "4i", 0.0037, 0, 0.2514], ["Bi", "4i", 0.4874, 0, 0.2237], ["S", "8j", 0.2259, 0.2689, 0.6918]], "relaxed_in": "r²SCAN", "starting_structure": "a calculated one from the Materials Project"}, "ground_state": {"method": "r²SCAN", "program": "dft", "energy_above_hull_meV_per_atom": 11, "magnetic_order": "none"}, "notes_on_the_results": {"notes": ["The cheapest pair that stays exchanged is Bi1–Rh2 (5.14 Å), whose exchange takes 2.91 eV.", "The exchanged Rh ends 1.4 Å and the exchanged Bi ends 2.1 Å from the site that it was given, so the energy is that of what the swap turns into, and not of a plain pair of antisites. The distances that shorten by 0.4 Å or more, to under 3.6 Å, are 1 Rh–S from 3.71 to 2.18 Å, 1 Rh–S from 3.44 to 2.28 Å, 1 Bi–Rh from 3.20 to 2.69 Å, 1 Rh–S from 4.62 to 2.29 Å, 1 Rh–Rh from 3.20 to 2.79 Å, 1 Rh–S from 3.40 to 2.43 Å and 8 more, which may include new bonds. In all, 1 Bi, 1 Rh and 1 S move by 1.4 to 3.1 Å.", "The swap is set against the supercell relaxed without it, which lies 0.04 eV under the undistorted crystal. A learned potential (PET-OMat) gave DFT its first guesses, and found no other low minimum by pushing the atoms around this pair, leaving aside any in which it goes back. Also relaxed: Bi2–Rh1 (4.88 Å), 0.88 eV higher; Bi2–Rh3 (2.81 Å), 0.90 eV higher; Bi2–Rh2 (2.98 Å), 0.90 eV higher; Bi1–Rh1 (5.03 Å), 0.91 eV higher; Bi1–Rh3 (5.16 Å), 1.08 eV higher. Part of that comparison is only on the relaxation's coarser k-points. Bi1–Rh3 (2.70 Å), Bi1–Rh3 (2.91 Å), Bi2–Rh3 (3.01 Å), Bi1–Rh2 (2.76 Å), Bi1–Rh1 (2.99 Å) and Bi2–Rh1 (2.89 Å) don't count, since on relaxing one of the two atoms goes back to its own site. But the exchange of Bi1–Rh3 (2.70 Å) then leaves another defect, with an atom of Rh 2.6 Å from the nearest Rh site. That takes only about 1.2 eV, on the relaxation's k-points and with no further check, so the crystal may disorder more easily than its swap suggests. Further pairs were relaxed only with that potential, which puts Bi1–Rh2 (5.20 Å) and Bi2–Rh1 (5.17 Å) higher, though it can misrank them, but can't rule out Bi1–Rh1 (4.89 Å).", "The remaining notes are on the crystal's structure and ground state.", "Spin–orbit coupling takes the ground state's density of states at the Fermi level from 0.30 to 0.38 per eV per atom."]}, "run_times": {"this_property": ["The learned potential PET-OMat, relaxations of a supercell with an antisite pair, 2 runs (56 atoms): 42 s (8 defect positions) and 69 s (7 defect positions) on 16 vCPUs (AMD EPYC).", "r²SCAN relaxation in a fixed cell, 14 runs (56 atoms, 16 k-points): from 52 s (7 steps) to 7.8 min (27 steps) on 16 vCPUs (Intel Xeon), summing to 42 min.", "r²SCAN single point, 29 runs: from 22 s (14 atoms, 500 k-points) to 5.9 min (56 atoms, 5×5×5 k-mesh) on 16 vCPUs, summing to 58 min.", "r²SCAN single point (14 atoms, 4×4×4 k-mesh): 16 s on 4 vCPUs (Intel Xeon).", "Together these used 27 vCPU-hours.", "Its runs, timed or not, include those on the perfect crystal."]}}